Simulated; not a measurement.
{"formula": "In2CrZr2Se6", "space_group": "C2/m", "property": "effective masses", "method": {"name": "r²SCAN+rVV10 without spin–orbit coupling or phonons, as the bare bands' conductivity masses, averaged over each edge's carriers at 300 K", "program": "The DFT code and BoltzTraP2 26.3.1", "known_error": "Our tests don't cover masses that fail their checks, or that are from a gap under 0.1 eV."}, "notes": ["Carrier masses, by BoltzTraP2 on the DFT code's bands in r²SCAN+rVV10 without spin–orbit coupling, whose gap is 0.06 eV. They are averaged over the carriers in all of a band edge's valleys at 300 K, with one relaxation time. The figures in these notes are only a guide, and aren't given as values.", "The remaining notes are on the crystal's structure and ground state.", "r²SCAN+rVV10 can choose the wrong magnetic order, or give one to a crystal that really has none."], "caution": "Some of these results are doubtful; see the notes after them.", "structure": {"cell": {"a": 6.58, "b": 11.399, "c": 7.898, "beta": 106.07}, "sites": [["In", "4g", 0, 0.1672, 0], ["Cr", "2c", 0, 0, 0.5], ["Zr", "4h", 0, 0.3285, 0.5], ["Se", "4i", 0.2574, 0, 0.305], ["Se", "8j", 0.2413, 0.1648, 0.709]], "relaxed_in": "r²SCAN+rVV10", "starting_structure": "a calculated one from the Alexandria database"}, "values": {"electron_mass_mₑ": null, "hole_mass_mₑ": null}, "ground_state": {"method": "r²SCAN+rVV10", "program": "dft", "energy_above_hull_meV_per_atom": 59, "magnetic_order": "antiferromagnetic", "kind_of_order_is_decided_in_this_method": false}, "notes_on_the_results": {"notes": ["Electrons: 0.53 mₑ at 5° from a, 1.56 along b and 3.11 at 5° from the normal to the ab plane, with a harmonic mean of 1.05. Their density-of-states mass, with all bands and valleys, is 2.19 mₑ. At the edge's own wavevector, the next band of its spin lies 0.07 eV higher. Among the states within 0.1 eV of the edge, that vertical distance falls to zero.", "Holes: 0.48 mₑ at 14° from the normal to the ab plane, 1.18 along b and 1.42 at 14° from a, with a harmonic mean of 0.83. Their density-of-states mass, with all bands and valleys, is 1.45 mₑ. At the edge's own wavevector, the next band of its spin lies 0.38 eV lower. Among the states within 0.1 eV of the edge, that vertical distance falls to about 0.01 eV.", "The magnetic cell is twice as large as the crystal's primitive cell. That folds the bands, so the next band can be the same one, brought from another wavevector.", "With a gap under 0.1 eV the masses are unsure, since a slight error in the levels could close it, or change a light mass greatly.", "The remaining notes are on the crystal's structure and ground state.", "The magnetic order is undecided, since the lowest states are too close to rank with confidence.", "Calculated moments can open a gap as narrow as this crystal's in one that is really a metal, as r²SCAN's do in TaSe₂, though a real gap may also be wider."]}, "run_times": {"this_property": ["r²SCAN+rVV10 single point with band energies, 7 runs (22 atoms, 192 k-points, spin-polarised): from 62 s (bands at 37 k-points) to 6.8 min (bands at 263 k-points) on 16 vCPUs (AMD EPYC), summing to 23 min.", "BoltzTraP2, band interpolation and Boltzmann transport (22 atoms, 14 bands, 795 irreducible k-points): 40 s on 4 vCPUs (AMD EPYC).", "Together these used 6.2 vCPU-hours."]}}